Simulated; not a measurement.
{"film": "amorphous In₂O₃ (in cells of 150 atoms)", "defect": "one added H", "series": "Added H atoms in amorphous In₂O₃ (in cells of 150 atoms), from site to site", "method": "Plane-wave PAW DFT in our DFT code, at the one k-point (¼, ¼, ¼) and at the film's own fixed lattice. r²SCAN found the structures, with the middle of a smooth cutoff at 330 eV in the searches and then at 540 eV. HSE06, DD-PBE0 and HISS are single points at those structures, at 510 eV. DD-PBE0 has 1/ε∞ = 0.238 of exact exchange, by the film's calculated ε∞, and HISS is a double range-separated hybrid. An even number of electrons was relaxed without spin, and then tested for a lower magnetic state in r²SCAN, but in the hybrids only at saddles with a narrow gap. \"HSE06, relaxed\" is no single point, but has each structure converged again in HSE06. At each charge DFT relaxed starting structures about the site, and for a full shell that stayed there a learned potential proposed more. The lowest form at the site was taken, which needn't be the lowest in the cell. Where hops were searched, it then settled, step by step, into any lower minimum that it reaches with its electrons kept, either over less than 0.2 eV or, if that minimum is no hop away, by a way no higher than its lowest hop. Values are for the settled form unless they say otherwise. H was searched throughout one sphere, of radius 3.5 Å about an O, so its forms lie at different places. At +1 it's a hydroxyl. At −1 it was searched as H⁻ on metal, and separately as a hydroxyl beside two electrons that metals trap within 4.2 Å of the H, and a level takes the lower of those in each method unless it says otherwise. That second search mostly began by drawing two metals together as the O between them made way, or by making room for a lone pair on any Sn, Sb or Ge. It had no learned potential, hops or settling, so how fast its form arises is unknown, and charge 0 wasn't started from it. A hop moves an O or H by over 1.5 Å to another site, or changes what an H is bonded to. It keeps any trapped electrons at every minimum and saddle on its way, and in r²SCAN has a barrier back of at least 0.15 eV. Its barrier is r²SCAN's highest saddle over the start, with no zero-point energy or correction for images. Where it has several, those within 0.1 eV of that one were tested too, and some lower ones, as where its prefactor is large. Its rate adds the waiting time over any of them that lengthens the wait by a quarter or more in some method. An untested one may still be the slowest. A rate is along that one way, and counts no time in any minimum but the start. A hop's end may fall further. A single hop may be undone, so these aren't the activation energies of diffusion. Climbing-image nudged elastic bands (NEBs) ran towards the likeliest neighbouring minima. A saddle was sought at each hump, and any that converged was relaxed down both sides, until saddles, or NEBs with no hump, joined the two ends, or a few rounds had run. The lowest hops found are given, with each sort of end in turn. Rates are from harmonic transition-state theory with quantum modes and no thermal expansion, times Skodje and Truhlar's tunnelling factor for a parabolic barrier. A prefactor is one saddle's rate divided by exp(−barrier/kT), so it includes the zero-point energy, which the barrier leaves out. Every method's rate has r²SCAN's prefactor, in which any other mode within 15 cm⁻¹ of zero counts as 15. The modes are the whole cell's, at the lower cutoff. Structures and charges are r²SCAN's. A metal counts as bonded to O and to H within 2.65 and 2.45 Å for In. A bond to O is broken or made if it passes that by 0.15 Å on both sides. Coordinates are in Å from the O, the vacant site, the H or the middle of two H.", "film's_making": "The film is modelled by 6 cubic and periodic cells of 150 atoms, with no surface and no hydrogen of their own. They're fully oxidised (In at +3), so no cation dopes them, and they have no carriers. A learned potential cooled each from a melt, at 30 K/ps from 1,900 to 700 K, at no pressure. 6 more of this film's cells were dropped for beginning to crystallise. r²SCAN relaxed the cells to zero pressure, though a cube keeps a shear stress, mostly of 1 to 2 GPa, and aged them: it put a vacancy (neutral, and +2) or a proton at each O, or a hydride beside each metal atom, relaxed, undid that and relaxed again, and kept forms that were over 0.04 eV lower with no O–O or metal–metal bond. A wider search can still find lower ones. A sputtered or ALD film isn't made so, and its structure may differ.", "known_errors": "A random sample of defects was repeated, across some tens of amorphous oxides of In or Sn with various other cations. At the same structures, 55 r²SCAN barriers differed in VASP by 0.04 eV (root mean square; 5% of their mean). Against the RPA at the same structures, 227 barriers differed by 14% of their mean in r²SCAN, 8% in HSE06, 7% in DD-PBE0 and 18% in HISS (root mean squares). On average r²SCAN's were 7% lower, and HISS's 7% higher. The following tests are of the same methods in amorphous In–Ga–Zn oxides, and not in this film. At 34 sites r²SCAN's search was repeated with twice the effort and another seed. Of their 50 lowest barriers, 37 stayed within 0.05 eV. The rest moved by a median of 24%, and three several-fold, mostly as the defect began in another form. At the full cutoff and with opposite finite differences, 12 hops' r²SCAN prefactors moved by 0.08 of a decade (root mean square; 20%), but the harmonic approximation itself wasn't tested. Converged again in cells eight times as large, in r²SCAN at the lower cutoff, 61 barriers moved by 0.10 eV (root mean square; 12% of their mean), and most where the defect rearranges the film widely. Nine more had saddles whose filled level lay over r²SCAN's conduction edge or within 0.3 eV of it, and at least four of those ionised. Even with their electrons kept at the defect, the nine fell by 25% on average (17% in HSE06 at those structures), and two by over 75%. ", "lab_check": "Nothing that this method gives for defects in this film has been checked against measurements. Against six measured amorphous oxides with Sn or Mg, HSE06's gaps were on average 31% too narrow, and HISS's and DD-PBE0's 12 and 15% off (root mean squares). What follows is of the same method in oxides of In, Ga and Zn alone. We found no measurement of single hops in a film, or of H⁻'s, so only H⁺'s long-range diffusion was tested. For H⁺ in crystalline In₂O₃, HSE06's diffusivity at 450 °C was 6 times the measured one, within our bar of 30 times, but its activation energy was 44% (0.21 eV) too high, which misses our bar of 25%. In amorphous InGaZnO₄, HSE06's diffusivity (a geometric mean of eight cells) was off from four measured ones by a factor of 12 (from the logarithms' root mean square), within the bar of 30, being about 12 times too low at 100 °C and 19 times too high at 400. Its activation energy was 54% (0.44 eV) over the slope through those four, which misses the bar of 25%, and the other methods' were 46 to 68% over. The search was widened after the first comparison, in which HSE06 had a factor of 14 and 61%. The four are from one study, by way of a later paper's figure, of films rich in H whose ratio we took to be 1:1:1, and don't lie on one line: deuterium's slope up to 200 °C is 0.89 eV, and H's from 300 °C is 1.29. In crystalline ZnO, where we set no bar as measured slopes disagree, HSE06's diffusivity at 300 °C was about 85 times two measured ones, which traps may lower. Models of films' anneals and transistors' drift that were built on like calculations have missed their tests against measurements.", "cell": {"atoms": "In60 O90", "side_Å": 12.49, "film's_density_g/cm³": 7.01}, "site": "cell 5, site 92, an O that was chosen at random, apart from its cell's others", "charges": [{"charge": "+1", "start": {"hydrogen_is": "a hydroxyl", "hydrogen": [{"nearest_O_Å": 0.968, "next_O_Å": 2.11, "between_those_O_Å": 2.59, "nearest_O's_metals": "In at 2.17 Å (6 O), In at 2.32 Å (7 O), In at 2.35 Å (7 O)", "Bader_charge_e": 0.57}]}, "search": "17 relaxations at neighbouring places, 19 NEBs and 23 saddles", "hops": [{"hop": "the proton moves to another O", "saddles_on_the_way": 2, "H_moves_Å": [3.91], "film's_change": {"furthest_move": "O by 0.52 Å", "move_over_0.5_Å": "1 O", "bonds_broken": "1 In–O"}, "saddle": {"its_unstable_mode_moves_most": "H", "hydrogen": [{"nearest_O_Å": 1.184, "next_O_Å": 1.23, "between_those_O_Å": 2.39, "nearest_O's_metals": "In at 2.16 Å (5 O), In at 2.24 Å (7 O), In at 2.27 Å (6 O)", "Bader_charge_e": 0.58}], "atoms_within_3.5_Å_of_the_moving_H_xyz": "H 0.00 0.00 0.00; O 0.60 0.10 1.02; O -0.42 -0.40 -1.09; In 1.87 -0.80 -0.60; In -2.06 -0.77 0.21; In 0.74 2.36 0.97; O 2.25 1.63 -0.35; O -2.79 0.90 -0.85; In 1.38 -1.36 2.41; O 1.57 -2.59 0.75; In -1.62 0.67 -2.70; O -2.31 -0.40 2.22; O -1.81 -2.84 0.20; O -0.66 3.36 -0.31; O 2.26 -0.14 -2.61; O -0.68 2.21 2.57", "imaginary_wavenumber_cm⁻¹": 852}, "end": {"hydrogen_is": "a hydroxyl", "hydrogen": [{"nearest_O_Å": 0.971, "next_O_Å": 2.04, "between_those_O_Å": 3.0, "nearest_O's_metals": "In at 2.24 Å (5 O), In at 2.25 Å (7 O), In at 2.38 Å (6 O)", "Bader_charge_e": 0.57}]}, "end_over_the_start_eV": {"r²SCAN": 0.33, "HSE06": 0.33, "DD-PBE0": 0.33, "HISS": 0.34, "HSE06, relaxed": 0.33}, "barrier_eV": {"r²SCAN": 0.8, "HSE06": 0.74, "DD-PBE0": 0.75, "HISS": 0.76, "HSE06, relaxed": 0.73}, "barrier's_range_across_methods": {"eV": 0.07, "percent_of_their_mean": 9}, "zero-point_change_eV": -0.11, "other_saddles_that_slow_it": [{"over_r²SCAN's_highest_eV": {"r²SCAN": -0.13, "HSE06": -0.06, "DD-PBE0": -0.08, "HISS": -0.05}, "imaginary_wavenumber_cm⁻¹": 550, "zero-point_change_eV": -0.04, "prefactor_THz": {"100 °C": 74.0, "250 °C": 65.0, "400 °C": 62.0}}], "rates": {"100 °C": {"prefactor_THz": 390.0, "log10_of_the_rate_per_second": {"r²SCAN": 3.8, "HSE06": 4.4, "DD-PBE0": 4.3, "HISS": 4.1, "HSE06, relaxed": 4.4}, "range_in_decades": 0.7, "H's_rate_over_D's": 4.5}, "250 °C": {"prefactor_THz": 120.0, "log10_of_the_rate_per_second": {"r²SCAN": 6.4, "HSE06": 6.8, "DD-PBE0": 6.7, "HISS": 6.6, "HSE06, relaxed": 6.9}, "range_in_decades": 0.5, "H's_rate_over_D's": 2.9}, "400 °C": {"prefactor_THz": 69.0, "log10_of_the_rate_per_second": {"r²SCAN": 7.8, "HSE06": 8.2, "DD-PBE0": 8.1, "HISS": 8.0, "HSE06, relaxed": 8.2}, "range_in_decades": 0.4, "H's_rate_over_D's": 2.3}}, "notes": ["Its rates, and H's over D's (in r²SCAN), count the other saddle given too, while the barrier and the prefactor beside them are those of r²SCAN's highest alone. A height over it is from single points at both saddles, as the search left them, with spin tested only at a narrow gap. Relaxed HSE06 takes HSE06's."]}, {"hop": "the proton moves to another O", "saddles_on_the_way": 1, "H_moves_Å": [1.94], "film's_change": {"furthest_move": "O by 0.18 Å"}, "saddle": {"its_unstable_mode_moves_most": "H", "hydrogen": [{"nearest_O_Å": 1.134, "next_O_Å": 1.41, "between_those_O_Å": 2.54, "nearest_O's_metals": "In at 2.14 Å (6 O), In at 2.22 Å (6 O), In at 2.31 Å (5 O)", "Bader_charge_e": 0.59}], "atoms_within_3.5_Å_of_the_moving_H_xyz": "H 0.00 0.00 0.00; O -0.20 -1.07 -0.30; O 0.21 1.31 0.48; In 0.85 -1.37 1.63; O 2.29 -0.33 0.12; In -1.88 -0.37 -1.44; O -0.28 1.19 -2.07; In 1.69 0.80 -1.62; O -1.04 -0.54 2.28; In -0.97 1.60 2.25; In 2.34 1.57 1.35; In -0.93 2.91 -0.80; O -2.76 1.57 -0.99; In 0.16 -3.10 -1.34", "imaginary_wavenumber_cm⁻¹": 628}, "end": {"hydrogen_is": "a hydroxyl", "hydrogen": [{"nearest_O_Å": 1.005, "next_O_Å": 1.6, "between_those_O_Å": 2.52, "nearest_O's_metals": "In at 2.15 Å (5 O), In at 2.22 Å (6 O), In at 2.25 Å (6 O)", "Bader_charge_e": 0.6}]}, "end_over_the_start_eV": {"r²SCAN": 0.38, "HSE06": 0.4, "DD-PBE0": 0.4, "HISS": 0.45, "HSE06, relaxed": 0.39}, "barrier_eV": {"r²SCAN": 0.84, "HSE06": 0.92, "DD-PBE0": 0.91, "HISS": 1.04, "HSE06, relaxed": 0.93}, "barrier's_range_across_methods": {"eV": 0.2, "percent_of_their_mean": 22}, "zero-point_change_eV": -0.13, "rates": {"100 °C": {"prefactor_THz": 340.0, "log10_of_the_rate_per_second": {"r²SCAN": 3.2, "HSE06": 2.2, "DD-PBE0": 2.2, "HISS": 0.5, "HSE06, relaxed": 2.0}, "range_in_decades": 2.7, "H's_rate_over_D's": 3.6}, "250 °C": {"prefactor_THz": 110.0, "log10_of_the_rate_per_second": {"r²SCAN": 5.9, "HSE06": 5.2, "DD-PBE0": 5.2, "HISS": 4.0, "HSE06, relaxed": 5.1}, "range_in_decades": 1.9, "H's_rate_over_D's": 2.6}, "400 °C": {"prefactor_THz": 59.0, "log10_of_the_rate_per_second": {"r²SCAN": 7.5, "HSE06": 6.9, "DD-PBE0": 6.9, "HISS": 6.0, "HSE06, relaxed": 6.8}, "range_in_decades": 1.5, "H's_rate_over_D's": 2.1}}}, {"hop": "the proton moves to another O", "saddles_on_the_way": 1, "H_moves_Å": [2.09], "film's_change": {"furthest_move": "O by 0.32 Å"}, "saddle": {"its_unstable_mode_moves_most": "H", "hydrogen": [{"nearest_O_Å": 1.11, "next_O_Å": 1.39, "between_those_O_Å": 2.45, "nearest_O's_metals": "In at 2.19 Å (5 O), In at 2.27 Å (6 O), In at 2.37 Å (6 O), In at 2.49 Å (7 O)", "Bader_charge_e": 0.58}], "atoms_within_3.5_Å_of_the_moving_H_xyz": "H 0.00 0.00 0.00; O 0.90 -0.61 -0.22; O -0.73 1.12 0.36; In 0.69 0.62 -2.02; In 1.31 1.39 1.21; In -0.40 -1.80 1.36; O -1.45 -1.94 -0.45; O -1.35 0.79 -2.21; O 1.86 1.84 -0.83; O 1.14 -0.64 2.45; O -2.18 -0.85 2.08; In -2.01 1.26 2.08; In -2.83 -0.79 -1.56; In 2.40 -2.30 -0.39; In -1.99 2.55 -0.98; O 0.02 2.00 2.83", "imaginary_wavenumber_cm⁻¹": 393}, "end": {"hydrogen_is": "a hydroxyl", "hydrogen": [{"nearest_O_Å": 1.019, "next_O_Å": 1.51, "between_those_O_Å": 2.5, "nearest_O's_metals": "In at 2.14 Å (6 O), In at 2.18 Å (5 O), In at 2.52 Å (6 O)", "Bader_charge_e": 0.6}]}, "end_over_the_start_eV": {"r²SCAN": 0.36, "HSE06": 0.35, "DD-PBE0": 0.36, "HISS": 0.4, "HSE06, relaxed": 0.35}, "barrier_eV": {"r²SCAN": 0.95, "HSE06": 0.99, "DD-PBE0": 0.99, "HISS": 1.09, "HSE06, relaxed": 1.0}, "barrier's_range_across_methods": {"eV": 0.14, "percent_of_their_mean": 14}, "zero-point_change_eV": -0.11, "rates": {"100 °C": {"prefactor_THz": 180.0, "log10_of_the_rate_per_second": {"r²SCAN": 1.5, "HSE06": 0.9, "DD-PBE0": 0.9, "HISS": -0.4, "HSE06, relaxed": 0.8}, "range_in_decades": 1.9, "H's_rate_over_D's": 2.9}, "250 °C": {"prefactor_THz": 67.0, "log10_of_the_rate_per_second": {"r²SCAN": 4.7, "HSE06": 4.3, "DD-PBE0": 4.3, "HISS": 3.4, "HSE06, relaxed": 4.2}, "range_in_decades": 1.4, "H's_rate_over_D's": 2.2}, "400 °C": {"prefactor_THz": 40.0, "log10_of_the_rate_per_second": {"r²SCAN": 6.5, "HSE06": 6.2, "DD-PBE0": 6.2, "HISS": 5.5, "HSE06, relaxed": 6.1}, "range_in_decades": 1.1, "H's_rate_over_D's": 1.9}}}]}, {"charge": "−1", "start": {"hydrogen_is": "H on metal", "hydrogen": [{"nearest_O_Å": 2.335, "its_metals": "In at 1.82 Å (5 O), In at 2.05 Å (5 O)", "Bader_charge_e": -0.45}]}, "search": "22 relaxations at neighbouring places, 10 NEBs and 18 saddles", "ionising": "It can give electrons to the conduction band, as it becomes a hydroxyl. In r²SCAN the lowest such way found has its top 0.68 eV over the start. That is only an upper bound, and has no rate, since the band lies well over its true edge at this k-point.", "hops": "None with a converged saddle and its electrons trapped all the way was found within about 2.5 eV, which doesn't show that there is none."}], "note_on_the_runs": "A run of rough relaxations has up to four, with the time of all and the steps of the longest.", "run_times": ["rough r²SCAN relaxations of a search, in our DFT code, 11 runs (151 atoms): 230 to 946 s each on 4 vCPUs (AMD EPYC, Intel Xeon).", "rough r²SCAN bands, with their saddles and descents, in our DFT code, 29 runs (151 atoms): 463 to 4,531 s each on 4 vCPUs (AMD EPYC, Intel Xeon).", "r²SCAN saddle search and single point, in our DFT code, 4 runs (151 atoms): 166 to 432 s each on 8 vCPUs (AMD EPYC, Intel Xeon).", "single points in HSE06, DD-PBE0, HISS, with the search for lower states, in our DFT code, 6 runs (151 atoms): 523 to 1,866 s each on 16 vCPUs (AMD EPYC, Intel Xeon).", "HSE06 saddle search and single point, in our DFT code, 3 runs (151 atoms): 536 to 1,757 s each on 16 vCPUs (AMD EPYC, Intel Xeon).", "r²SCAN relaxation and single point, in our DFT code, 3 runs (151 atoms): 164 to 180 s each on 8 vCPUs (AMD EPYC).", "HSE06 relaxation and single point, in our DFT code, 3 runs (151 atoms): 333 to 397 s each on 16 vCPUs (AMD EPYC).", "the whole cell's rough r²SCAN force constants, by finite differences, in our DFT code, 5 runs (151 atoms): 140 to 172 s each on one H100.", "single points in r²SCAN, HSE06, DD-PBE0, HISS, with the search for lower states, in our DFT code, 2 runs (151 atoms): 47 to 76 s each on one H100."]}